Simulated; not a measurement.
{"formula": "La2PtGa7", "space_group": "P-4m2", "property": "relaxed structure and formation energy", "method": {"name": "r²SCAN", "program": "dft", "known_error": "On alloys and other crystals with few anions or none in our tests, it missed measured formation enthalpies by 0.05 eV per atom and volumes by 1.5% on average. Its competing phases and elements may have used any of our builds. Put on one zero, their energies agreed within 0.13 meV per atom in nine of ten, but about one magnetic run in fifty ended in another state."}, "notes": ["A learned potential took the relaxation's first steps, and DFT finished it. No distortion of lower symmetry was looked for, except any that an order of spins or orbitals brings, so the crystal may be unstable against one.", "The values with spin–orbit coupling rest on a further run, with no atom moved. All the others leave it out.", "The hull is built from a list of measured and predicted phases of these elements, in the same method. Most of those were relaxed by a learned potential and then loosely by DFT, which in a few left the potential's cell as it was.", "In our tests the cohesive energies of 22 transition metals missed by 0.4 eV per atom on average, and a compound carries its elements' errors in proportion.", "The states at the Fermi level are averaged over about 0.1 eV.", "A label such as Ga1 counts that element's sites, in the structure's order.", "The formation energy is relative to double hcp La, fcc Pt and α-Ga."], "values": {"formation_energy_eV_per_atom": -0.713, "energy_above_hull_meV_per_atom": 53, "cohesive_energy_eV_per_atom": 4.05, "band_gap_eV": 0.0, "states_at_fermi_level_per_eV_per_atom": 0.37, "unenhanced_sommerfeld_coefficient_mJ_per_K2_per_mol_of_atoms": 0.88, "density_g_per_cm3": 7.98, "volume_Å3_per_atom": 19.99, "magnetic_order": "none", "formation_energy_with_spin_orbit_eV_per_atom": -0.708, "band_gap_with_spin_orbit_eV": 0.0, "states_at_fermi_level_with_spin_orbit_per_eV_per_atom": 0.37, "dimensions_of_bonding": 3, "is_polar": false, "nearest_neighbours_Å": {"Ga–Ga": 2.5, "Pt–Ga": 2.55, "La–Ga": 3.34}, "neighbours": {"La": "14 Ga (8 at 3.34, 2 at 3.36 and 4 at 3.44 Å) and 2 Pt at 3.36 Å", "Pt": "8 Ga (4 at 2.55 and 4 at 3.10 Å) and 4 La at 3.36 Å [distorted cuboctahedron]", "Ga1": "4 Ga at 2.55 Å, 4 Pt at 3.10 Å and 4 La at 3.36 Å [distorted cuboctahedron]", "Ga2 and Ga3": "8 Ga (4 at 2.60 and 4 at 3.10 Å) and 4 La at 3.44 Å [distorted cuboctahedron]", "Ga4": "5 Ga (1 at 2.50 and 4 at 2.60 Å) and 4 La at 3.34 Å", "Ga5": "3 Ga (1 at 2.50 and 2 at 2.55 Å), 2 Pt at 2.55 Å and 4 La at 3.34 Å"}, "lowest_mixture_of_other_formulas": [{"formula": "La3PtGa10", "space_group": "Pmmm", "share_of_atoms": 0.6, "formation_energy_eV_per_atom": -0.742, "structure_is_by_analogy": true}, {"formula": "LaPtGa3", "space_group": "Cmcm", "share_of_atoms": 0.214, "formation_energy_eV_per_atom": -0.922, "structure_is_by_analogy": true}, {"formula": "La2PtGa10", "space_group": "I4/mmm", "share_of_atoms": 0.186, "formation_energy_eV_per_atom": -0.631, "structure_is_by_analogy": true}], "energy_above_that_mixture_meV_per_atom": 47}, "structure": {"cell": {"a": 4.38, "c": 10.421}, "sites": [["La", "2g", 0, 0.5, 0.245], ["Pt", "1a", 0, 0, 0], ["Ga", "1b", 0.5, 0.5, 0], ["Ga", "1c", 0.5, 0.5, 0.5], ["Ga", "1d", 0, 0, 0.5], ["Ga", "2g", 0, 0.5, 0.6344], ["Ga", "2g", 0, 0.5, 0.8745]], "relaxed_in": "r²SCAN", "before_relaxation": {"source": "a calculated one from the Alexandria database", "space_group": "P-4m2", "cell": {"a": 4.388, "c": 10.583}, "sites": [["La", "2g", 0, 0.5, 0.2451], ["Pt", "1a", 0, 0, 0], ["Ga", "1b", 0.5, 0.5, 0], ["Ga", "1c", 0.5, 0.5, 0.5], ["Ga", "1d", 0, 0, 0.5], ["Ga", "2g", 0, 0.5, 0.6364], ["Ga", "2g", 0, 0.5, 0.8734]]}}, "notes_on_the_results": {"notes": ["The crystal lies 53 meV per atom above another structure of this formula, one built by analogy with a form of La₂AuGa₇, in space group P4mm. That structure has a formation energy of −0.766 eV per atom and 20.2 Å³ per atom, and is listed with 10 atoms in its primitive cell. On its own mesh of k-points, that structure's gap is zero in r²SCAN.", "No lower state came from starting with parallel or opposed spins."]}, "run_times": {"relaxation_and_ground_state": ["The learned potential PET-MAD, first guess at the structure, which DFT may not use (10 atoms): 16 s on 4 vCPUs (AMD EPYC).", "r²SCAN single point, 8 runs (10 atoms): from 16 s (192 k-points, spin-polarised, light settings) to 58 s (432 k-points) on 4 vCPUs, summing to 3.9 min.", "r²SCAN single point, 4 runs (20 atoms, spin-polarised, light settings): from 19 s to 29 s (both of those: 98 k-points) on 16 vCPUs, summing to 92 s.", "r²SCAN relaxation (10 atoms, 196 k-points, 5 steps): 7 s on 16 vCPUs (AMD EPYC).", "r²SCAN single point with band energies (10 atoms, 256 k-points, bands at 115 k-points): 8 s on 16 vCPUs (AMD EPYC).", "r²SCAN single point with density of states (10 atoms, 147 k-points, 1,176-point k-mesh for the density of states): 9 s on 16 vCPUs (AMD EPYC).", "r²SCAN+SOC single point with density of states (10 atoms, 147 k-points, 1,176-point k-mesh for the density of states): 42 s on 16 vCPUs (AMD EPYC).", "Together these used 59 vCPU-minutes."]}}